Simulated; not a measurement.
{"formula": "LaRhCuZn", "space_group": "R3m", "property": "orbital make-up of the electronic states", "method": {"name": "r²SCAN, with Löwdin's projections of the states", "program": "our DFT code", "known_error": "In our tests on 61 crystals, our DFT code and VASP agreed within 0.05 eV on a centre and 1 point on a share nine times in ten, but another choice of orbitals often changes a share by 10 to 60% of itself, and typically moves a centre by 0.1 eV, or by 0.3 for an early metal's d and 0.7 for a metal's p."}, "notes": ["Our DFT code projects the states on free atoms' orbitals, made orthogonal by Löwdin's method, and our own script averages over energy, so counts and shares are approximate.", "A shell's centre is the mean energy of the middle 80% of its filled states, over all its element's atoms, and its marks are the means around their 10% and 90% points. Its count includes its share of the bonds, so a formally empty shell has one too.", "In our tests against measurement (in arXiv:1505.05245 and arXiv:2007.11150), r²SCAN put the d states of Zn and Cd 1.6 to 3.2 eV too high.", "Energies are from the Fermi level, and states are counted down to −12 eV, or −17 for La 5d and Zn 3d. A shell may have gaps between its marks, so its centre is a mean and needn't be a level. Weight in a distant band can pull a mark far out, and the centre too.", "Densities of states are of both spins, and are converged to about 5%, except beside narrow peaks and in dips. Those at the Fermi level are averaged over about 0.1 eV, so beside a steep edge they take in its tail.", "The rest of the states lies in shells that aren't named, such as most elements' outer s, or in no orbital, as between the atoms. Most metals' empty p shells aren't projected on, so their neighbours' counts and shares take in part of that weight.", "The d shell of La is wide enough to take in part of the neighbours' states, so its weight in the filled states and at the Fermi level can be too high.", "The f shell of La is empty in the free atom, so its count is mixed in from other states, and its weight in the filled states and at the Fermi level depends much on the projection."], "structure": {"cell": {"a": 4.298, "c": 14.669}, "sites": [["La", "3a", 0, 0, 0], ["Rh", "3a", 0, 0, 0.2046], ["Cu", "3a", 0, 0, 0.8025], ["Zn", "3a", 0, 0, 0.5064]], "relaxed_in": "r²SCAN", "starting_structure": "a calculated one from the Alexandria database"}, "values": {"filled_shells": {"La 5d": {"electrons_per_atom": 2.3, "centre_eV": -2.32, "lower_mark_eV": -5.2, "upper_mark_eV": -0.3}, "La 4f": {"electrons_per_atom": 0.2, "centre_eV": -1.93, "lower_mark_eV": -4.0, "upper_mark_eV": -0.3}, "Rh 4d": {"electrons_per_atom": 8.6, "centre_eV": -2.24, "lower_mark_eV": -4.1, "upper_mark_eV": -1.1}, "Cu 3d": {"electrons_per_atom": 9.7, "centre_eV": -3.22, "lower_mark_eV": -3.9, "upper_mark_eV": -2.0}, "Zn 3d": {"electrons_per_atom": 10.0, "centre_eV": -7.29, "lower_mark_eV": -7.5, "upper_mark_eV": -7.0}}, "states_at_the_fermi_level_per_eV_per_atom": 0.46, "mean_states_per_eV_per_atom_in_ranges_from_the_fermi_level": {"−1.5 to 0 eV": 0.66, "−0.3 to 0 eV": 0.5, "0 to 0.3 eV": 0.43, "0 to 1.5 eV": 0.7}, "shares_at_the_fermi_level_percent": {"La 5d": 34, "Rh 4d": 20, "Cu 3d": 5, "La 4f": 4, "Zn 3d": 1, "the rest": 36}, "states_at_the_fermi_level_per_eV_per_atom_of_its_element": {"La 5d": 0.62, "La 4f": 0.07, "Rh 4d": 0.37, "Cu 3d": 0.084, "Zn 3d": 0.015}}, "ground_state": {"method": "r²SCAN", "program": "our DFT code", "energy_above_hull_meV_per_atom": 66, "magnetic_order": "none"}, "notes_on_the_results": {"notes": ["Within 1.5 eV of the Fermi level the density of states, per eV and atom and averaged over about 0.1 eV, is highest (1.51) at −1.45 eV. It stays above half of that from −2.58 to −1.07 eV, which reaches beyond those 1.5 eV. Within 1.5 eV of the Fermi level it is lowest (0.42) at +0.10 eV."]}, "run_times": {"this_property": ["Our DFT code, r²SCAN single point with density of states (4 atoms, 10×10×10 k-mesh, 18×18×18 k-mesh for the density of states): 65 s on 4 vCPUs (AMD EPYC)."]}}